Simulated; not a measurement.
{"material": "amorphous SiO₂/largely crystalline HfO₂ with an oxide layer of Al", "family": "dipole layers between amorphous silica and largely crystalline hafnia", "design": {"dopant": "Al", "codopant": null, "share": 50}, "added_cations_1e14_per_cm2": {"Al": 7.26}, "method": "Learned potentials made this structure. NEP89 quenched the two films, and PET-MAD relaxed them, and then, with every mass set to 25 u, melted the middle of the stack at 5000 K, held it at 3200 K for 4.5 ps, cooled it to 1400 K in 9 ps and then to 100 K, and relaxed it. r²SCAN at 500 eV (PAW, Γ point, dipole correction) then relaxed it for up to 12 steps, towards 0.12 eV/Å. Atoms tagged 0 stayed where the potentials put them, and those tagged 2 moved as one body. The undoped stacks' and crystalline oxides' values were calculated beforehand in the DFT code, with the same PAW files. A threshold shift is the vacuum step of a blank, which is the same stack with a layer of HfO₂, less this stack's.", "check_against_measurements": "This method missed its check: for six elements, differences between mean shifts were 0.32 V off, where 0.25 was allowed and predicting no change gives 0.44. That supports a large change's direction, and not its size. The other quantities are unchecked. Measured with Al alone, in other stacks: +40 mV for each 10¹⁴/cm² (Suarez-Segovia et al., IEEE Electron Device Letters), and +0.12 V for 0.56 nm of its oxide (Zheng et al., IEEE Transactions on Electron Devices, 2022).", "limits": "There is no silicon channel, gate metal or fixed charge, and the layer was put at the interface by hand. The potentials have no explicit long-range electrostatics. PET-MAD's energies favour large dipoles more than r²SCAN's do, so it probably exaggerates differences between layers. The slab's free faces can set its gap. The melt's height is fixed by an assumed volume for each oxide, which the added thickness mostly repeats.", "note": "This is one small glass. Its step scatters from glass to glass by 0.6 to 1.2 V, depending on the layer, so only the mean of many is a prediction. A state's shares are as the DFT code divides it among the atoms, and another division would give other shares.", "zero_of_the_shifts": "The blank only adds HfO₂ to HfO₂, which should shift nothing, yet its vacuum step lies 0.26 ± 0.05 V from that of the stack with no layer, for an unknown cause. So the zero of these shifts is unsure by about that much, and those from the blank were mostly more negative than the measured ones.", "threshold_shift_of_all_cells_V": {"mean": 0.183, "standard_error": 0.08, "cells": 128, "mean_from_the_stack_with_no_layer": 0.448}, "r2SCAN": {"vacuum_step_hafnia_less_silica_eV": -0.984, "slab_gap_eV": 4.021, "highest_filled_state_shares": {"O": 0.94, "Si": 0.01, "Hf": 0.01, "Al": 0.04}, "lowest_empty_state_shares": {"O": 0.4, "Si": 0.0, "Hf": 0.6, "Al": 0.0}, "threshold_shift_V": -0.807, "largest_force_left_eV_per_angstrom": 0.102, "dopants": {"Al": {"effective_coordination_number": 4.22, "oxygen_bond_angstrom": 1.799, "share_of_its_oxygens_on_Si": 0.32, "share_of_its_oxygens_on_Hf": 0.64}}, "Si_O_Si_bridges": 43, "oxygens_on_one_Si": 10, "O_O_bonds": 0}, "structure_from_the_learned_potentials": {"cell_angstrom": [10.5, 10.5, 28.0], "elements": "O O Si O Si O Si O O O O Si O Si O O Si O O O O O O Si O O O O Si O O O Si Si Si O O Si O O Si O Si O O Si Si O O Si O Si Si O Si Si O O O O O O O O O O O Si O O Si Si Hf O O Hf O Hf Hf O O O O O O Hf O Hf O O O O O Hf Hf O Hf Hf O O Hf Hf O O Hf Hf Hf O O Hf O Hf O O O O O O Hf Hf O O O Hf O Hf O O O O O O O O O O O O Hf O O O Hf Hf Al Al O Al O Al O O O O O Al O O O Al O O Al Al", "tags": "11100011000100101010111111001111011110100100110001010000101110011011010122222211221222221121222212211121121121211122221212121121112111112112112111111111111111111111", "positions_angstrom": [[7.556, 3.347, 10.507], [3.308, 5.983, 9.511], [0.175, 6.35, 10.735], [10.055, 2.446, 8.869], [4.059, 4.326, 5.919], [10.076, 6.903, 7.71], [4.743, 6.364, 10.202], [9.028, 4.542, 12.577], [9.13, 8.247, 5.832], [6.52, 6.773, 7.673], [8.006, 0.011, 5.764], [6.976, 9.191, 14.002], [5.602, 4.932, 5.853], [1.937, 6.441, 5.611], [1.042, 7.267, 9.691], [5.473, 0.71, 6.501], [7.113, 6.269, 13.998], [7.048, 4.171, 7.905], [7.45, 6.572, 12.417], [9.766, 10.467, 7.617], [9.382, 0.525, 10.131], [5.384, 7.739, 9.584], [5.374, 2.413, 9.155], [3.788, 1.941, 9.253], [3.116, 3.349, 9.715], [9.737, 7.364, 11.579], [3.003, 5.303, 5.073], [2.064, 6.485, 7.236], [10.212, 1.416, 11.244], [6.857, 3.135, 13.096], [1.22, 4.431, 8.629], [4.441, 6.538, 11.728], [3.913, 1.186, 6.345], [8.154, 7.794, 11.598], [6.417, 3.71, 9.381], [9.046, 1.965, 12.167], [1.002, 5.518, 11.935], [9.46, 9.825, 6.127], [5.659, 5.037, 9.904], [7.665, 1.368, 7.958], [1.809, 9.397, 5.868], [7.867, 7.941, 9.971], [6.841, 5.403, 6.85], [6.835, 9.361, 7.877], [1.006, 8.992, 19.494], [0.112, 3.775, 9.587], [6.793, 7.977, 8.732], [0.389, 10.054, 5.343], [3.007, 0.001, 5.636], [3.816, 9.168, 13.861], [3.948, 2.685, 5.626], [2.811, 4.651, 8.792], [1.074, 7.456, 8.071], [0.328, 6.162, 5.306], [9.141, 1.09, 8.633], [9.542, 6.713, 6.184], [5.408, 9.524, 13.816], [3.537, 4.511, 7.399], [1.315, 1.778, 15.617], [3.574, 7.589, 14.002], [9.823, 5.137, 10.002], [3.166, 1.264, 7.791], [1.465, 8.93, 7.431], [7.87, 5.249, 15.064], [7.769, 9.091, 12.523], [2.218, 7.992, 5.106], [0.949, 0.502, 11.689], [8.096, 3.31, 12.11], [8.254, 5.712, 6.07], [3.347, 0.973, 10.482], [6.946, 0.243, 7.007], [2.557, 0.806, 11.924], [9.81, 8.881, 22.49], [2.806, 2.384, 20.921], [8.055, 4.788, 22.917], [8.058, 0.974, 21.402], [9.804, 2.386, 20.918], [4.557, 0.974, 21.405], [2.732, 2.5, 18.726], [7.962, 1.219, 19.344], [2.806, 7.631, 20.905], [1.058, 10.026, 22.922], [8.159, 6.458, 19.17], [8.061, 10.03, 22.923], [9.808, 5.104, 21.102], [6.308, 8.882, 22.494], [6.306, 10.358, 21.112], [1.059, 6.219, 21.385], [4.58, 3.82, 18.795], [0.915, 3.738, 19.048], [4.554, 10.029, 22.927], [8.324, 8.965, 18.411], [9.813, 7.632, 20.902], [2.808, 3.637, 22.503], [6.307, 3.64, 22.498], [8.055, 2.344, 22.874], [2.563, 7.946, 18.769], [9.806, 3.638, 22.5], [9.809, 10.358, 21.106], [5.678, 5.511, 13.926], [1.842, 10.372, 16.493], [6.365, 2.684, 18.739], [4.559, 2.342, 22.878], [9.128, 0.863, 17.262], [6.494, 7.705, 18.805], [1.058, 0.973, 21.4], [9.789, 2.33, 18.686], [10.002, 3.831, 16.82], [1.058, 7.583, 22.86], [8.119, 5.194, 17.283], [1.058, 4.782, 22.918], [1.013, 5.126, 17.651], [3.177, 9.992, 12.598], [3.329, 9.525, 17.858], [6.308, 5.105, 21.097], [8.06, 7.589, 22.856], [6.303, 2.384, 20.918], [2.809, 5.102, 21.104], [4.483, 5.33, 17.498], [8.058, 6.222, 21.383], [8.221, 3.744, 18.784], [4.559, 4.786, 22.919], [6.64, 3.773, 16.897], [2.807, 8.88, 22.493], [4.576, 6.846, 19.168], [6.139, 3.62, 14.875], [1.053, 2.339, 22.875], [2.739, 6.331, 17.403], [7.097, 7.714, 14.707], [4.776, 2.191, 14.764], [6.31, 7.635, 20.904], [1.08, 8.374, 17.122], [1.089, 1.258, 19.016], [0.968, 6.404, 19.25], [6.239, 1.214, 17.403], [9.825, 6.573, 17.085], [4.561, 7.588, 22.856], [2.455, 3.803, 17.05], [3.082, 3.001, 15.095], [2.808, 10.356, 21.109], [10.431, 9.685, 15.442], [4.518, 1.274, 19.329], [4.558, 6.221, 21.383], [10.0, 7.939, 18.829], [10.442, 2.886, 15.291], [7.581, 0.054, 17.972], [0.68, 3.96, 14.064], [10.288, 5.423, 13.412], [2.526, 2.193, 12.819], [0.021, 7.883, 15.744], [7.65, 10.161, 15.065], [0.594, 2.971, 10.994], [10.443, 6.787, 14.436], [9.089, 2.007, 14.824], [3.097, 4.553, 13.464], [9.137, 0.431, 15.49], [3.344, 1.361, 17.094], [5.956, 9.489, 18.153], [4.402, 4.499, 15.713], [4.678, 0.257, 17.847], [3.035, 9.846, 15.129], [6.332, 6.328, 17.314], [4.059, 6.053, 13.32], [1.747, 3.823, 12.522]]}, "structure_after_r2SCAN": {"cell_angstrom": [10.5, 10.5, 28.0], "elements": "O O Si O Si O Si O O O O Si O Si O O Si O O O O O O Si O O O O Si O O O Si Si Si O O Si O O Si O Si O O Si Si O O Si O Si Si O Si Si O O O O O O O O O O O Si O O Si Si Hf O O Hf O Hf Hf O O O O O O Hf O Hf O O O O O Hf Hf O Hf Hf O O Hf Hf O O Hf Hf Hf O O Hf O Hf O O O O O O Hf Hf O O O Hf O Hf O O O O O O O O O O O O Hf O O O Hf Hf Al Al O Al O Al O O O O O Al O O O Al O O Al Al", "tags": "11100011000100101010111111001111011110100100110001010000101110011011010122222211221222221121222212211121121121211122221212121121112111112112112111111111111111111111", "positions_angstrom": [[7.58, 3.284, 10.38], [3.311, 5.983, 9.494], [0.134, 6.355, 10.669], [10.055, 2.446, 8.869], [4.059, 4.326, 5.919], [10.076, 6.903, 7.71], [4.746, 6.367, 10.185], [8.947, 4.514, 12.421], [9.13, 8.247, 5.832], [6.52, 6.773, 7.673], [8.006, 0.011, 5.764], [6.85, 9.116, 13.905], [5.602, 4.932, 5.853], [1.937, 6.441, 5.611], [1.04, 7.286, 9.682], [5.473, 0.71, 6.501], [7.036, 6.202, 13.842], [7.048, 4.171, 7.905], [7.364, 6.543, 12.27], [9.766, 10.467, 7.617], [9.345, 0.484, 10.1], [5.39, 7.744, 9.576], [5.352, 2.417, 9.109], [3.782, 1.938, 9.236], [3.107, 3.34, 9.72], [9.699, 7.345, 11.543], [3.003, 5.303, 5.073], [2.064, 6.485, 7.236], [10.2, 1.388, 11.17], [6.742, 3.107, 12.868], [1.226, 4.427, 8.612], [4.437, 6.594, 11.698], [3.913, 1.186, 6.345], [8.121, 7.78, 11.54], [6.394, 3.702, 9.347], [9.035, 1.944, 12.083], [0.959, 5.471, 11.804], [9.46, 9.825, 6.127], [5.655, 5.027, 9.906], [7.665, 1.368, 7.958], [1.809, 9.397, 5.868], [7.895, 7.948, 9.918], [6.841, 5.403, 6.85], [6.835, 9.361, 7.877], [0.829, 9.02, 19.141], [0.095, 3.794, 9.554], [6.793, 7.977, 8.732], [0.389, 10.054, 5.343], [3.007, 0.001, 5.636], [3.672, 9.041, 13.73], [3.948, 2.685, 5.626], [2.815, 4.644, 8.794], [1.074, 7.456, 8.071], [0.328, 6.162, 5.306], [9.141, 1.09, 8.633], [9.542, 6.713, 6.184], [5.273, 9.37, 13.729], [3.537, 4.511, 7.399], [1.047, 1.676, 15.373], [3.414, 7.471, 13.942], [9.78, 5.155, 9.902], [3.166, 1.264, 7.791], [1.465, 8.93, 7.431], [7.826, 5.182, 14.858], [7.69, 9.071, 12.453], [2.218, 7.992, 5.106], [0.924, 0.435, 11.546], [8.048, 3.262, 11.986], [8.254, 5.712, 6.07], [3.36, 0.935, 10.43], [6.946, 0.243, 7.007], [2.527, 0.694, 11.823], [9.614, 8.889, 22.12], [2.61, 2.392, 20.551], [7.859, 4.796, 22.547], [7.863, 0.982, 21.032], [9.608, 2.394, 20.548], [4.361, 0.982, 21.035], [2.55, 2.516, 18.381], [7.747, 1.207, 18.973], [2.611, 7.64, 20.535], [0.862, 10.034, 22.552], [7.952, 6.468, 18.827], [7.865, 10.038, 22.553], [9.612, 5.112, 20.732], [6.113, 8.891, 22.124], [6.111, 10.367, 20.743], [0.864, 6.228, 21.015], [4.371, 3.841, 18.472], [0.756, 3.758, 18.759], [4.359, 10.037, 22.558], [8.12, 8.973, 18.078], [9.617, 7.64, 20.532], [2.613, 3.645, 22.133], [6.112, 3.648, 22.128], [7.86, 2.352, 22.504], [2.394, 7.932, 18.415], [9.61, 3.646, 22.13], [9.614, 10.366, 20.736], [5.594, 5.463, 13.813], [1.61, 10.347, 16.253], [6.171, 2.676, 18.413], [4.363, 2.35, 22.508], [9.016, 0.833, 16.971], [6.307, 7.742, 18.436], [0.862, 0.981, 21.03], [9.611, 2.34, 18.348], [9.821, 3.814, 16.552], [0.862, 7.592, 22.491], [7.957, 5.208, 17.019], [0.862, 4.79, 22.548], [0.845, 5.112, 17.325], [3.112, 9.822, 12.402], [3.139, 9.566, 17.58], [6.112, 5.113, 20.727], [7.865, 7.598, 22.486], [6.107, 2.393, 20.548], [2.614, 5.11, 20.734], [4.354, 5.329, 17.154], [7.863, 6.231, 21.013], [8.047, 3.732, 18.488], [4.364, 4.794, 22.549], [6.416, 3.846, 16.672], [2.612, 8.889, 22.123], [4.391, 6.866, 18.811], [6.002, 3.502, 14.661], [0.858, 2.347, 22.505], [2.58, 6.28, 17.068], [7.07, 7.641, 14.575], [4.702, 2.056, 14.494], [6.114, 7.643, 20.534], [0.935, 8.348, 16.804], [0.929, 1.253, 18.6], [0.786, 6.427, 18.892], [6.07, 1.255, 17.022], [9.637, 6.597, 16.777], [4.366, 7.597, 22.486], [2.208, 3.742, 16.714], [2.965, 2.787, 14.885], [2.612, 10.365, 20.739], [10.235, 9.632, 15.129], [4.339, 1.283, 18.946], [4.362, 6.229, 21.014], [9.823, 7.973, 18.494], [10.253, 2.855, 15.048], [7.396, 0.053, 17.562], [0.604, 3.875, 13.861], [10.236, 5.342, 13.233], [2.445, 2.059, 12.747], [-0.137, 7.849, 15.463], [7.471, 10.122, 14.98], [0.588, 2.957, 10.946], [10.402, 6.704, 14.224], [8.842, 2.028, 14.623], [3.063, 4.451, 13.2], [8.994, 0.42, 15.219], [3.19, 1.386, 16.696], [5.767, 9.498, 17.713], [4.218, 4.342, 15.447], [4.505, 0.275, 17.452], [2.843, 9.82, 14.897], [6.157, 6.366, 16.963], [3.964, 5.97, 13.213], [1.704, 3.733, 12.356]]}, "run_times": ["melt and quench of 2 cells with the learned potential PET-MAD, 64 runs (164 atoms): 2,243 to 5,578 s each on 4 vCPUs (AMD EPYC, Intel Xeon).", "r²SCAN relaxation, 128 runs (164 atoms): 92 to 671 s each on 16 vCPUs (AMD EPYC, Intel Xeon).", "HSE06 single point, 4 runs (164 atoms): 344 to 856 s each on 16 vCPUs (AMD EPYC, Intel Xeon)."]}